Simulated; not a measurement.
{"material": "amorphous SiO₂/largely crystalline HfO₂ with an oxide layer of Ge, at 10.9×10¹⁴ cations/cm²", "family": "thinner and thicker dipole layers between amorphous silica and largely crystalline hafnia", "design": {"dopant": "Ge", "codopant": null, "share": 50, "cations": 12}, "added_cations_1e14_per_cm2": {"Ge": 10.88}, "method": "Learned potentials made this structure. NEP89 quenched the two films, and PET-MAD relaxed them, and then, with every mass set to 25 u, melted the middle of the stack at 5000 K, held it at 3200 K for 4.5 ps, cooled it to 1400 K in 9 ps and then to 100 K, and relaxed it. r²SCAN at 500 eV (PAW, Γ point, dipole correction) then relaxed it for up to 12 steps, towards 0.12 eV/Å. Atoms tagged 0 stayed where the potentials put them, and those tagged 2 moved as one body. The undoped stacks' and crystalline oxides' values were calculated beforehand in the DFT code, with the same PAW files. A threshold shift is the vacuum step of a blank, which is the same stack with a layer of HfO₂, less this stack's. The blank's layer has as many cations as this one. What HSE06 adds to the blank is taken from a blank with eight. No cell was tested for whether bonds still join the silica to the hafnia.", "check_against_measurements": "At this dose the method failed its check. With La, Al and Y, mean shifts from the blank were 0.37 V off, where predicting no shift gives 0.29, though the three came out in the measured order. From the stack with no layer, which wasn't the check's zero, they were 0.20 V off. The measured values were interpolated or scaled from other doses, and the other elements and quantities are unchecked at this one. No measured shift was compared for Ge.", "limits": "There is no silicon channel, gate metal or fixed charge, and the layer was put at the interface by hand. The potentials have no explicit long-range electrostatics. PET-MAD's energies favour large dipoles more than r²SCAN's do, so it probably exaggerates differences between layers. The slab's free faces can set its gap. The melt's height is fixed by an assumed volume for each oxide, which the added thickness mostly repeats.", "note": "This is one small glass. Its step scatters from glass to glass by 0.6 to 1.2 V, depending on the layer, so only the mean of many is a prediction. A state's shares are as the DFT code divides it among the atoms, and another division would give other shares.", "zero_of_the_shifts": "The blank only adds HfO₂ to HfO₂, which should shift nothing, yet its vacuum step lies 0.41 ± 0.05 V from that of the stack with no layer, for an unknown cause. So the zero of these shifts is unsure by about that much, and those from the blank were mostly more negative than the measured ones. This layer's mean shift is negative from the blank and positive from the stack with no layer, so the calculation doesn't show which way it moves a threshold.", "threshold_shift_of_all_cells_V": {"mean": -0.323, "standard_error": 0.074, "cells": 127, "mean_from_the_stack_with_no_layer": 0.088}, "r2SCAN": {"vacuum_step_hafnia_less_silica_eV": -1.011, "slab_gap_eV": 3.146, "highest_filled_state_shares": {"O": 0.96, "Si": 0.0, "Hf": 0.04, "Ge": 0.0}, "lowest_empty_state_shares": {"O": 0.61, "Si": 0.01, "Hf": 0.05, "Ge": 0.33}, "threshold_shift_V": -0.274, "largest_force_left_eV_per_angstrom": 0.067, "dopants": {"Ge": {"effective_coordination_number": 4.16, "oxygen_bond_angstrom": 1.77, "share_of_its_oxygens_on_Si": 0.18, "share_of_its_oxygens_on_Hf": 0.44}}, "Si_O_Si_bridges": 45, "oxygens_on_one_Si": 6, "O_O_bonds": 0}, "structure_from_the_learned_potentials": {"cell_angstrom": [10.5, 10.5, 31.0], "elements": "O O Si Si Si Si O Si O O O Si O O O O O O O O Si Si Si Si O O O O O O O Si O O O O O O Si O Si O O O Si Si Si Si O O Si Si Si O O O Si O O O O O O Si Si Si O O O O O O Hf O O O Hf O Hf O O Hf Hf O Hf O O O O Hf O Hf Hf O O O O O O O O O O O O O O O O Hf O O Hf Hf O Hf O O O O Hf Hf Hf O Hf Hf Hf Hf O O O O O O Hf O O O O Hf Hf O O Hf Ge O O O Ge Ge O Ge Ge O O Ge O Ge O Ge Ge O Ge O O O O O O O O O O O O Ge O O O Ge", "tags": "010000111110011101010010010000100010011011011011111011111011000100110000112111222221222122211122112221212111111212222112121212211211222112112121111111111111111111111111111111111111", "positions_angstrom": [[1.488, 1.186, 7.187], [3.441, 1.467, 10.003], [5.208, 3.607, 6.531], [2.001, 6.512, 8.752], [0.108, 1.765, 7.882], [2.524, 10.424, 6.961], [1.152, 1.422, 11.591], [8.227, 10.316, 12.86], [5.477, 4.42, 16.722], [3.408, 0.678, 12.454], [7.398, 0.952, 13.656], [10.142, 4.735, 8.182], [2.964, 9.984, 8.48], [8.773, 0.167, 18.154], [4.746, 9.792, 10.609], [8.032, 8.722, 13.205], [0.076, 7.246, 5.388], [9.251, 6.441, 12.536], [6.92, 10.474, 6.4], [5.324, 9.798, 13.325], [5.449, 0.636, 6.734], [6.545, 5.991, 6.673], [4.053, 4.586, 11.771], [3.738, 6.014, 6.396], [5.057, 3.62, 8.148], [6.791, 3.758, 9.973], [7.717, 6.801, 5.917], [5.443, 2.107, 6.054], [2.614, 6.814, 5.564], [1.752, 9.341, 6.029], [2.238, 7.122, 10.229], [5.653, 4.68, 9.211], [9.348, 0.839, 7.372], [1.266, 7.563, 7.756], [8.464, 8.02, 10.663], [9.539, 5.99, 7.361], [3.376, 6.123, 7.981], [1.262, 2.006, 14.026], [8.282, 3.691, 10.622], [9.103, 8.836, 6.502], [4.209, 9.803, 12.162], [0.476, 1.994, 9.38], [10.342, 3.314, 7.401], [9.023, 2.257, 10.973], [6.796, 5.07, 12.845], [9.23, 7.217, 6.317], [2.735, 1.749, 11.439], [8.093, 7.481, 12.145], [3.084, 3.288, 11.817], [9.216, 4.47, 9.532], [10.334, 1.33, 10.677], [4.172, 0.146, 9.359], [2.498, 7.179, 11.834], [0.596, 4.793, 13.488], [7.993, 4.24, 12.133], [1.142, 7.285, 12.696], [0.076, 6.322, 13.408], [7.96, 9.428, 8.597], [7.721, 10.394, 11.298], [9.947, 10.304, 10.216], [6.523, 4.466, 6.105], [3.907, 4.44, 5.968], [3.986, 0.092, 6.214], [8.494, 9.549, 10.129], [1.427, 7.761, 6.139], [8.323, 10.082, 7.17], [5.372, 4.324, 12.662], [3.232, 5.84, 12.345], [5.176, 6.732, 6.206], [1.083, 5.178, 8.792], [6.45, 5.825, 8.324], [5.37, 0.556, 8.353], [7.454, 1.809, 21.485], [6.536, 9.948, 15.729], [7.494, 4.245, 23.79], [2.383, 8.291, 21.512], [5.66, 9.488, 20.381], [9.484, 8.256, 21.733], [7.495, 8.026, 25.169], [0.499, 6.779, 23.588], [3.994, 4.251, 23.8], [5.745, 5.362, 24.073], [3.993, 8.029, 25.175], [5.824, 8.014, 21.727], [5.745, 0.117, 24.082], [0.495, 4.25, 23.799], [9.244, 1.48, 25.562], [5.638, 5.523, 22.027], [2.244, 1.485, 25.569], [3.994, 2.781, 25.193], [5.745, 1.482, 25.559], [9.092, 4.464, 20.249], [7.728, 7.162, 21.459], [3.807, 9.313, 15.879], [2.245, 9.177, 25.606], [2.244, 3.929, 25.612], [2.239, 2.977, 21.34], [9.33, 2.918, 21.574], [9.241, 3.925, 25.611], [0.497, 9.504, 23.789], [3.987, 1.532, 23.606], [4.289, 5.588, 19.907], [2.243, 6.735, 25.553], [4.23, 3.053, 19.839], [7.493, 1.527, 23.604], [1.904, 6.483, 19.438], [0.674, 8.629, 19.834], [2.981, 4.004, 14.971], [2.442, 3.894, 17.856], [5.803, 4.308, 20.438], [7.385, 5.708, 20.091], [3.982, 6.78, 23.589], [9.464, 9.745, 20.223], [0.496, 8.027, 25.174], [5.747, 9.173, 25.601], [2.245, 0.123, 24.087], [7.495, 9.5, 23.783], [5.806, 9.522, 18.08], [9.293, 5.602, 21.967], [3.993, 9.504, 23.79], [0.65, 7.05, 21.452], [0.494, 2.78, 25.194], [3.909, 1.678, 21.454], [9.246, 6.73, 25.541], [0.602, 1.806, 21.516], [9.244, 5.361, 24.073], [2.244, 5.367, 24.078], [4.055, 6.902, 21.447], [5.715, 0.305, 21.955], [5.748, 3.927, 25.612], [9.857, 6.461, 19.805], [2.192, 0.55, 22.036], [5.743, 6.733, 25.54], [0.496, 1.532, 23.607], [7.494, 2.778, 25.19], [2.267, 5.644, 21.847], [6.72, 0.742, 19.77], [9.243, 9.17, 25.599], [5.737, 2.836, 21.854], [4.01, 3.057, 16.317], [9.246, 0.117, 24.082], [4.155, 8.203, 19.784], [7.493, 6.774, 23.586], [2.628, 4.42, 19.907], [9.553, 6.66, 16.426], [0.301, 5.715, 17.351], [4.53, 5.065, 10.287], [6.74, 6.577, 12.184], [0.503, 7.144, 18.628], [1.334, 3.654, 14.573], [9.527, 3.107, 18.047], [5.908, 0.534, 14.444], [2.537, 10.273, 16.671], [5.586, 7.168, 16.142], [5.013, 1.859, 15.052], [5.373, 8.843, 16.434], [9.817, 0.126, 13.186], [6.978, 0.359, 18.078], [0.277, 0.76, 19.919], [8.924, 1.748, 17.169], [0.658, 3.948, 17.699], [3.331, 8.472, 12.274], [2.628, 9.204, 19.884], [7.059, 5.235, 14.439], [7.617, 8.772, 20.062], [3.778, 0.122, 20.097], [10.192, 6.925, 14.869], [0.358, 3.542, 16.003], [7.127, 1.825, 17.126], [2.235, 9.348, 18.12], [7.473, 3.217, 19.953], [9.394, 1.283, 15.597], [9.042, 0.37, 21.845], [10.01, 8.037, 17.432], [1.169, 10.126, 15.552], [0.214, 0.736, 14.583], [3.031, 1.403, 16.93], [0.56, 4.064, 19.57], [8.02, 5.97, 16.837], [6.471, 5.646, 16.027]]}, "structure_after_r2SCAN": {"cell_angstrom": [10.5, 10.5, 31.0], "elements": "O O Si Si Si Si O Si O O O Si O O O O O O O O Si Si Si Si O O O O O O O Si O O O O O O Si O Si O O O Si Si Si Si O O Si Si Si O O O Si O O O O O O Si Si Si O O O O O O Hf O O O Hf O Hf O O Hf Hf O Hf O O O O Hf O Hf Hf O O O O O O O O O O O O O O O O Hf O O Hf Hf O Hf O O O O Hf Hf Hf O Hf Hf Hf Hf O O O O O O Hf O O O O Hf Hf O O Hf Ge O O O Ge Ge O Ge Ge O O Ge O Ge O Ge Ge O Ge O O O O O O O O O O O O Ge O O O Ge", "tags": "010000111110011101010010010000100010011011011011111011111011000100110000112111222221222122211122112221212111111212222112121212211211222112112121111111111111111111111111111111111111", "positions_angstrom": [[1.488, 1.186, 7.187], [3.443, 1.472, 9.996], [5.208, 3.607, 6.531], [2.001, 6.512, 8.752], [0.108, 1.765, 7.882], [2.524, 10.424, 6.961], [1.15, 1.416, 11.596], [8.206, 10.183, 12.879], [5.404, 4.178, 16.705], [3.439, 0.722, 12.45], [7.363, 0.758, 13.737], [10.142, 4.735, 8.182], [2.964, 9.984, 8.48], [8.657, -0.11, 18.299], [4.714, 9.776, 10.61], [8.009, 8.586, 13.191], [0.076, 7.246, 5.388], [9.258, 6.326, 12.503], [6.92, 10.474, 6.4], [5.239, 9.665, 13.321], [5.449, 0.636, 6.734], [6.545, 5.991, 6.673], [4.041, 4.59, 11.757], [3.738, 6.014, 6.396], [5.057, 3.62, 8.148], [6.793, 3.763, 9.971], [7.717, 6.801, 5.917], [5.443, 2.107, 6.054], [2.614, 6.814, 5.564], [1.752, 9.341, 6.029], [2.196, 7.087, 10.247], [5.653, 4.68, 9.211], [9.348, 0.839, 7.372], [1.266, 7.563, 7.756], [8.499, 7.968, 10.646], [9.539, 5.99, 7.361], [3.376, 6.123, 7.981], [1.194, 1.825, 14.106], [8.282, 3.66, 10.622], [9.103, 8.836, 6.502], [4.144, 9.795, 12.153], [0.479, 1.971, 9.382], [10.342, 3.314, 7.401], [9.006, 2.212, 10.948], [6.771, 4.995, 12.839], [9.23, 7.217, 6.317], [2.732, 1.765, 11.427], [8.111, 7.374, 12.108], [3.036, 3.319, 11.779], [9.223, 4.453, 9.543], [10.333, 1.304, 10.674], [4.172, 0.146, 9.359], [2.45, 7.162, 11.855], [0.585, 4.605, 13.432], [7.973, 4.143, 12.158], [1.122, 7.138, 12.762], [0.052, 6.137, 13.416], [7.96, 9.428, 8.597], [7.712, 10.316, 11.317], [9.947, 10.274, 10.224], [6.523, 4.466, 6.105], [3.907, 4.44, 5.968], [3.986, 0.092, 6.214], [8.5, 9.508, 10.132], [1.427, 7.761, 6.139], [8.323, 10.082, 7.17], [5.347, 4.256, 12.639], [3.304, 5.886, 12.351], [5.176, 6.732, 6.206], [1.083, 5.178, 8.792], [6.45, 5.825, 8.324], [5.37, 0.556, 8.353], [7.307, 1.721, 21.61], [6.494, 9.656, 15.733], [7.318, 4.151, 23.916], [2.208, 8.184, 21.602], [5.483, 9.37, 20.506], [9.344, 8.15, 21.856], [7.319, 7.932, 25.294], [0.324, 6.685, 23.713], [3.819, 4.157, 23.925], [5.569, 5.267, 24.199], [3.817, 7.935, 25.3], [5.638, 7.906, 21.846], [5.569, 0.023, 24.207], [0.319, 4.156, 23.925], [9.068, 1.386, 25.687], [5.448, 5.413, 22.145], [2.068, 1.391, 25.694], [3.818, 2.687, 25.318], [5.569, 1.388, 25.685], [8.944, 4.381, 20.402], [7.557, 7.07, 21.592], [3.776, 9.078, 15.957], [2.069, 9.083, 25.731], [2.069, 3.835, 25.738], [2.059, 2.865, 21.425], [9.175, 2.83, 21.717], [9.065, 3.831, 25.736], [0.322, 9.41, 23.915], [3.811, 1.438, 23.732], [4.102, 5.449, 20.028], [2.067, 6.64, 25.678], [4.073, 2.916, 19.946], [7.317, 1.433, 23.73], [1.745, 6.339, 19.533], [0.524, 8.496, 19.887], [2.881, 3.779, 15.024], [2.292, 3.66, 17.926], [5.636, 4.193, 20.562], [7.215, 5.617, 20.24], [3.807, 6.686, 23.714], [9.32, 9.612, 20.369], [0.321, 7.933, 25.299], [5.571, 9.079, 25.726], [2.069, 0.029, 24.212], [7.319, 9.406, 23.908], [5.689, 9.392, 18.164], [9.129, 5.516, 22.093], [3.817, 9.41, 23.915], [0.504, 6.941, 21.568], [0.318, 2.686, 25.319], [3.736, 1.553, 21.566], [9.07, 6.636, 25.667], [0.435, 1.693, 21.645], [9.069, 5.267, 24.199], [2.068, 5.273, 24.203], [3.873, 6.773, 21.561], [5.52, 0.202, 22.061], [5.572, 3.833, 25.737], [9.682, 6.369, 19.916], [2.029, 0.457, 22.166], [5.567, 6.639, 25.665], [0.32, 1.438, 23.732], [7.319, 2.684, 25.315], [2.09, 5.536, 21.969], [6.568, 0.641, 19.886], [9.067, 9.076, 25.724], [5.582, 2.729, 21.966], [3.908, 2.823, 16.352], [9.07, 0.023, 24.208], [3.997, 8.071, 19.887], [7.317, 6.68, 23.711], [2.447, 4.27, 19.973], [9.491, 6.394, 16.464], [0.166, 5.505, 17.488], [4.526, 5.065, 10.277], [6.753, 6.475, 12.116], [0.337, 6.985, 18.718], [1.22, 3.486, 14.611], [9.56, 2.694, 18.096], [5.872, 0.3, 14.512], [2.476, 10.032, 16.685], [5.551, 6.938, 16.388], [4.963, 1.608, 15.148], [5.334, 8.631, 16.541], [9.803, -0.018, 13.164], [6.883, 0.199, 18.234], [0.128, 0.613, 20.065], [8.91, 1.379, 17.217], [0.518, 3.725, 17.744], [3.147, 8.548, 12.235], [2.463, 9.06, 19.936], [6.978, 5.201, 14.434], [7.447, 8.672, 20.215], [3.586, -0.008, 20.196], [10.138, 6.63, 14.904], [0.176, 3.499, 15.991], [7.119, 1.555, 17.153], [2.111, 9.173, 18.156], [7.339, 3.126, 20.069], [9.415, 0.869, 15.684], [8.873, 0.271, 21.97], [9.887, 7.814, 17.438], [1.222, 9.833, 15.441], [0.217, 0.483, 14.59], [2.887, 1.189, 16.937], [0.36, 3.95, 19.635], [7.979, 5.639, 16.864], [6.408, 5.429, 16.072]]}, "run_times": ["melt and quench of 2 cells with the learned potential PET-MAD, 64 runs (180 atoms): 3,212 to 9,440 s each on 4 vCPUs (AMD EPYC, Intel Xeon).", "r²SCAN relaxation, 128 runs (180 atoms): 86 to 940 s each on 16 vCPUs (AMD EPYC, Intel Xeon).", "HSE06 single point, 4 runs (180 atoms): 495 to 1,134 s each on 16 vCPUs (AMD EPYC)."]}